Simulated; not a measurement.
{"formula": "Ca3Ge2P4", "space_group": "P2_1/c", "property": "point defect", "of": {"defect": "As on P's site", "site": ["P", "4e", 0.4905, 0.1974, 0.7731]}, "method": {"name": "r²SCAN supercell at one k-point, searched from several starting structures in PBEsol, corrected for its size, and set against HSE06's band edges", "program": "VASP 6.6.1, with our DFT code for the band edges and the permittivity, and pydefect 0.10.1 for the correction"}, "notes": ["An electron that might trap itself beside it wasn't sought. Only the nearest neighbours are listed, so longer bonds may be left out."], "caution": "Some of these results are doubtful; see the notes after them.", "structure": {"cell": {"a": 7.127, "b": 17.474, "c": 7.056, "beta": 111.73}, "sites": [["Ca", "4e", 0.2157, 0.1831, 0.0117], ["Ca", "4e", 0.2571, 0.0607, 0.5115], ["Ca", "4e", 0.2622, 0.5596, 0.5043], ["Ge", "4e", 0.2092, 0.6259, 0.0303], ["Ge", "4e", 0.3187, 0.742, 0.9158], ["P", "4e", 0.0049, 0.5592, 0.7502], ["P", "4e", 0.0367, 0.6852, 0.224], ["P", "4e", 0.4905, 0.1974, 0.7731], ["P", "4e", 0.4998, 0.5661, 0.2448]], "relaxed_in": "r²SCAN", "starting_structure": "a measured one from the Crystallography Open Database"}, "values": {"host_band_gap_eV": 1.38, "stable_charges": [0], "transition_levels": [], "formation_energy_with_fermi_level_at_valence_band_top_eV": {"0": 0.03}, "formation_energy_with_fermi_level_in_mid_gap_eV": 0.03, "growth_for_these_energies": {"favours_the_defect": "most", "chemical_potentials_from_elements_at_0_K_eV": {"As": -0.09, "P": -0.12}, "in_equilibrium_with": ["solid Ca₃Ge₂As₄ from the Materials Project"]}}, "ground_state": {"method": "r²SCAN", "program": "our DFT code", "energy_above_hull_meV_per_atom": 0, "magnetic_order": "none"}, "notes_on_the_results": {"notes": ["Charges from +2 to −2 were calculated, in a supercell of 108 atoms whose images lie 11.7 Å apart. There, at one mean-value k-point, away from Γ, VASP relaxed 17 defect structures with PBEsol, and then, with r²SCAN, the best at each charge that the defect held. A relaxation stops, often at its first step in the second functional, once it is predicted to gain under 4 meV more in the first or 8 meV in the second, and that gain is counted. One that runs out of steps may have up to 50 meV left. The size correction (after Kumagai and Oba) uses a static permittivity of 15.0 to 16.5 by axis. Of three sites it is on the one that is lowest at a charge of 0, by 0.01 and 0.02 eV in PBEsol. Its other charges were started only there, and on another site its levels may differ. Of the four sites that P has, only three were calculated.", "Aligned by the mean electrostatic potential, HSE06's valence-band top lies 0.22 eV below r²SCAN's, and its conduction-band bottom 0.15 eV above r²SCAN's, whose gap is 1.00 eV with the supercell's settings. Unless it is said below, a deep level stays put while those edges move, so its depth changes by that edge's shift.", "The defect is neutral at every Fermi level, with no level in the gap.", "At a charge of 0, it has 2 Ge at 2.45 Å, where P had 2 Ge at 2.36 Å.", "With the Fermi level at the valence-band top, the formation energy is 1.67 eV at a charge of +2. By these runs that charge is never stable, and in a larger cell the defect may not keep it.", "The remaining notes are on the crystal's structure and ground state.", "At its size, the gap in r²SCAN is typically 20 to 40% too narrow, by our tests, and can be under half the real one."], "on_the_method": {"known_error": "This sort of defect wasn't checked systematically, but donors' levels deeper than 0.1 eV were 0.4 eV from measured ones on average, and anion vacancies' 0.6 eV; formation energies were 0.5 eV off for Schottky and Frenkel pairs, nearly all in halides, and a like calculation of neutral oxygen vacancies was 0.8 eV off."}}, "run_times": {"this_property": ["Our DFT code, r²SCAN single point (36 atoms, 12 k-points): 24 s on 4 vCPUs (AMD EPYC).", "Our DFT code, HSE06 single point (36 atoms, 12 k-points): 3.9 min on 32 vCPUs (AMD EPYC).", "Our DFT code, r²SCAN single point with band energies (36 atoms, 24 k-points, bands at 4 k-points): 21 s on 16 vCPUs (AMD EPYC).", "Our DFT code, r²SCAN DFPT Γ-point phonons, permittivity and Born charges with their ground state (36 atoms, 30 k-points, further k-points of its own for the field's response): 10 min on 16 vCPUs (AMD EPYC).", "pydefect, finite-size charge corrections, 14 runs: 2 to 4 s each on 4 vCPUs (AMD EPYC), summing to 41 s.", "Its runs, timed or not, include those on the perfect crystal, and any on an element, but not those behind its hull of competing phases."]}}